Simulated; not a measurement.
{"formula": "SrTiO3", "space_group": "P2_1/m", "property": "relaxed structure and formation energy", "method": {"name": "r²SCAN", "program": "dft", "known_error": "On oxides and halides in our tests, it missed measured formation enthalpies by 0.07 eV per atom and volumes by 1% on average. Its competing phases and elements may have used any of our builds. Put on one zero, their energies agreed within 0.13 meV per atom in nine of ten, but about one magnetic run in fifty ended in another state."}, "notes": ["The hull is built from a list of measured and predicted phases of these elements, in the same method. Most of those were relaxed by a learned potential and then loosely by DFT, which in a few left the potential's cell as it was.", "In our tests the cohesive energies of 22 transition metals missed by 0.4 eV per atom on average, and a compound carries its elements' errors in proportion.", "A label such as O1 counts that element's sites, in the structure's order.", "The formation energy is relative to fcc Sr (ferromagnetic in r²SCAN, unlike the real metal; the moments lower that metal by about 8 meV per Sr atom), ω-Ti (lower in r²SCAN than its usual form) and O₂ molecules.", "In a wide-gap oxide of Ti, V, Nb, Ta, Mo or W, the gap in r²SCAN is typically 0 to 15% below the measured edge of absorption, by our tests."], "structure": {"cell": {"a": 5.807, "b": 3.863, "c": 7.85, "beta": 111.88}, "sites": [["Sr", "2e", 0.0531, 0.25, 0.3073], ["Ti", "2e", 0.4811, 0.25, 0.8385], ["O", "2e", 0.1928, 0.25, 0.6422], ["O", "2e", 0.5648, 0.25, 0.1097], ["O", "2e", 0.7456, 0.25, 0.7814]], "relaxed_in": "r²SCAN", "before_relaxation": {"source": "a calculated one from the Open Quantum Materials Database", "space_group": "P2_1/m", "cell": {"a": 5.885, "b": 3.978, "c": 6.994, "beta": 109.76}, "sites": [["Sr", "2e", 0.0084, 0.25, 0.2672], ["Ti", "2e", 0.5009, 0.25, 0.8343], ["O", "2e", 0.2136, 0.25, 0.6284], ["O", "2e", 0.5221, 0.25, 0.1187], ["O", "2e", 0.799, 0.25, 0.8166]]}}, "values": {"formation_energy_eV_per_atom": -3.371, "energy_above_hull_meV_per_atom": 82, "cohesive_energy_eV_per_atom": 6.37, "band_gap_eV": 4.49, "gap_is_direct": false, "least_direct_gap_eV": 4.62, "density_g_per_cm3": 3.73, "volume_Å3_per_atom": 16.34, "magnetic_order": "none", "dimensions_of_bonding": 3, "is_polar": false, "nearest_neighbours_Å": {"Ti–O": 1.75, "Sr–O": 2.45}, "neighbours": {"Sr": "6 O at 2.45 to 2.68 Å", "Ti": "5 O at 1.75 to 2.01 Å [TiO₅ square pyramid]", "O1": "1 Ti at 1.80 Å and 3 Sr (1 at 2.45 and 2 at 2.52 Å)", "O2": "3 Ti (1 at 2.00 and 2 at 2.01 Å) and 1 Sr at 2.68 Å", "O3": "1 Ti at 1.75 Å and 2 Sr at 2.49 Å"}, "shortest_distances_of_other_pairs_Å": {"Ti–Ti": 3.13, "Sr–Ti": 3.47, "Sr–Sr": 3.83}, "lowest_mixture_of_other_formulas": [{"formula": "Sr4Ti3O10", "space_group": "I4/mmm", "share_of_atoms": 0.68, "formation_energy_eV_per_atom": -3.413, "structure_is_from": "the Materials Project"}, {"formula": "SrTi2O5", "space_group": "C2", "share_of_atoms": 0.32, "formation_energy_eV_per_atom": -3.394, "structure_is_by_analogy": true}], "energy_above_that_mixture_meV_per_atom": 36}, "measured": ["Measured on SrTiO3 (perovskite): band gap 3.2 eV (n-type anode, band-gap light photon energy).", "Measured on SrTiO3 (Pm-3m): band gap 3.2 eV (bulk).", "Measured on SrTiO3 (Pm-3m): density 5.13 g/cm³ (synthetic).", "Measured on SrTiO3 (Pm-3m): density 5.13 g/cm³ (specific gravity).", "Measured on SrTiO3 (perovskite, Pm-3m): formation enthalpy -1653 kJ/mol (galvanic cell measurements).", "Measured on SrTiO3 (cubic, Pm-3m): formation enthalpy -1684 kJ/mol.", "Measured on SrTiO3 (Pm-3m): formation enthalpy -398.9 kcal/mol.", "Measured on SrTiO3 (cubic perovskite, Pm-3m): smallest direct gap 3.75 eV.", "Measured on SrTiO3 (cubic perovskite): smallest direct gap 3.75 eV (298 K, Gamma-Gamma).", "Measured on SrTiO3 (Pm-3m): volume 11.91 Å³/atom (diffraction).", "Measured on SrTiO3 (Pm-3m): volume 11.85 Å³/atom (diffraction)."], "notes_on_the_results": {"notes": ["DFT reaches this structure both by itself and after a learned potential has taken the relaxation's first steps. No distortion of lower symmetry was looked for, except any that an order of spins or orbitals brings, so the crystal may be unstable against one.", "Through its 6 O, Sr shares edges with 4 Sr and 2 Ti, and corners with 4 Ti. Through its 5 O, Ti shares edges with 2 Sr and 2 Ti, and corners with 4 Sr and 2 Ti (Ti–O–Ti 148°).", "The crystal lies 82 meV per atom above another structure of this formula, one from the Materials Project in space group I4/mcm. That structure has a formation energy of −3.454 eV per atom and 11.9 Å³ per atom, and is listed with 10 atoms in its primitive cell. On its own mesh of k-points, that structure's gap is 2.3 eV in r²SCAN. The Materials Project or the COD lists a sample in that space group.", "No moments survive from a start with parallel spins.", "The band gap is indirect, from a point near k = (0.48, 0.34, 0.01) to Γ. The least direct gap lies at a point near k = (0.41, 0.33, 0.07). Here k is in the reciprocal axes of the conventional cell."]}, "run_times": {"relaxation_and_ground_state": ["The learned potential PET-MAD, first guess at the structure, which DFT may not use (10 atoms): 17 s on 4 vCPUs (Intel Xeon).", "r²SCAN single point, 3 runs (10 atoms): from 11 s (240 k-points) to 16 s (60 k-points, spin-polarised) on 4 vCPUs, summing to 43 s.", "r²SCAN relaxation, 3 runs (10 atoms): from 6 s (36 k-points, 2 steps) to 24 s (36 k-points, 7 steps) on 4 vCPUs, summing to 41 s.", "r²SCAN single point with band energies (10 atoms, 60 k-points, bands at 135 k-points): 19 s on 16 vCPUs (Intel Xeon).", "r²SCAN single point with band energies, 2 runs (10 atoms, 60 k-points): 8 s (bands at 15 k-points) and 15 s (bands at 21 k-points) on 4 vCPUs.", "Together these used 13 vCPU-minutes."]}}